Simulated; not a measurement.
{"formula": "La2O2Te", "space_group": "I4/mmm", "property": "relaxed structure and ground state", "method": {"name": "r²SCAN+D4", "program": "dft", "in_general": "The crystal is relaxed with density functional theory in a plane-wave PAW code, using r²SCAN+D4, with spin. That is r²SCAN, a meta-GGA functional, with the D4 correction for dispersion forces. DFT starts from a learned potential's guess (PET-MAD or PET-OMat) where that lies near the starting structure, and from the starting structure too where the guess goes far. A few collinear magnetic orders are tried wherever a moment survives, and the relaxation keeps the starting symmetry unless such an order lowers it. All this is at 0 K, for perfectly ordered crystals, without zero-point energy, spin–orbit coupling or a Hubbard U. D4 adds an attraction between pairs of atoms, whose strength goes by their elements, their numbers of neighbours and their estimated charges, and a term for triples. For many elements the pairs' strength can change abruptly with the number of neighbours, which put steps of up to 40 meV per atom in the energies of their measured crystals as we scaled the cells. Such steps turned up with Be, Na, Mg, K, Ca, Cr, Mn, Fe, Co, Ni, Rb, Sr, Tc, Ru, Pd, In, Sn, Cs, Ba, Eu, Re, Os, Tl and Pb, though seldom with some of them. Smaller ones, of up to about 7 meV per atom, also turned up with some of the other elements, most often Mo and W.", "caveats": ["Spin–orbit coupling, which is left out, may narrow this gap. In our tests on 257 tellurides, pooled over methods from PBE and r²SCAN to hybrids and G₀W₀, it took 0.2 eV off the gap in the median, and up to 0.6."]}, "structure": {"cell": {"a": 4.12, "c": 13.095}, "sites": [["La", "4e", 0, 0, 0.3413], ["O", "4d", 0, 0.5, 0.25], ["Te", "2a", 0, 0, 0]], "relaxed_in": "r²SCAN+D4", "starting_structure": "a measured one from the Crystallography Open Database", "before_relaxation": {"space_group": "I4/mmm", "cell": {"a": 4.123, "c": 13.096}, "sites": [["La", "4e", 0, 0, 0.3417], ["O", "4d", 0, 0.5, 0.25], ["Te", "2a", 0, 0, 0]]}}, "values": {"volume_Å3_per_atom": 22.22, "density_g_per_cm3": 6.54, "formation_energy_eV_per_atom": -3.343, "band_gap_eV": 2.48, "least_direct_gap_eV": 2.59, "magnetic_order": "none"}, "measured": ["Measured at an unlisted temperature: a = 4.123 Å and c = 13.096 Å (Weber and Schleid, Zeitschrift für anorganische und allgemeine Chemie 625, 1833, 1999; COD 1522145). The relaxed volume is 0.1% smaller. In the measured cell, the relaxed fractional coordinates put every atom within 0.01 Å of its measured place."], "notes_on_the_results": {"notes": ["Relaxed La₂O₂Te: space group I4/mmm, 5 atoms in the primitive cell, 22.22 Å³ per atom, 6.54 g/cm³", "Neighbours: La has 4 O at 2.38 Å and 4 Te at 3.58 Å [LaO₄Te₄ square antiprism]. O has 4 La at 2.38 Å. Te has 8 La at 3.58 Å. The shortest La–La distance is 3.77 Å.", "Formation energy: −3.343 eV per atom, from double hcp La (space group P6_3/mmc), O₂ molecules and trigonal Te (space group P3_121).", "Magnetism: no moments survive from a start with parallel spins.", "Band gap (r²SCAN+D4): 2.48 eV, indirect, from a point near k = (0.29, 0, 0) to the zone-boundary point k = (0, 0, 1). The least direct gap is 2.59 eV, at Γ. Spin–orbit coupling, which is left out, may narrow this gap. In our tests on 257 tellurides, pooled over methods from PBE and r²SCAN to hybrids and G₀W₀, it took 0.2 eV off the gap in the median, and up to 0.6. Here k is in the reciprocal axes of the conventional cell."]}, "run_times": {"this_calculation": ["r²SCAN+D4 single point, 2 runs (5 atoms): 8 s (400 k-points) and 14 s (100 k-points, spin-polarised) on 4 vCPUs.", "r²SCAN+D4 relaxation (5 atoms, 100 k-points, 5 steps): 7 s on 4 vCPUs (AMD EPYC).", "r²SCAN+D4 single point with band energies, 2 runs (5 atoms, 100 k-points): 5 s (bands at 26 k-points) and 6 s (bands at 61 k-points) on 4 vCPUs (AMD EPYC).", "Together these used 2.7 vCPU-minutes."]}}